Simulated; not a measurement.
{"formula": "RbCuAlF6", "space_group": "Pnma", "property": "Bader charges", "method": {"name": "r²SCAN+U (U = 3 eV on Cu), with Bader's analysis of the density", "program": "our DFT code", "known_error": "In our tests on over 100 crystals, our DFT code's and VASP's mean charges of an element differed by 0.01 e in the median, and by about 0.3 e at most, in perchlorates, where our DFT code's match a calculation with all the electrons."}, "notes": ["Sites are numbered by element in the order of the structure's list, and are given only where an element's atoms differ by 0.05 e or more.", "A Bader charge is not an oxidation state: in a salt it's usually smaller, and in an alloy it also counts how the atoms share the space.", "Our own script averages the atoms' charges, and gives any maximum of the density on a bond between two like atoms of a non-metal or metalloid to those atoms.", "The remaining notes are on the crystal's structure and ground state.", "In our tests on five chlorides and bromides, the gap in r²SCAN with a U was up to 1.5 eV too narrow. We have tested no fluoride, whose gap may be several eV too narrow.", "r²SCAN+U can choose the wrong magnetic order, or give one to a crystal that really has none."], "values": {"mean_charges_e": {"Rb": 0.93, "Cu": 1.48, "Al": 2.64, "F": -0.84}, "charges_of_unlike_sites_e": {"F1": -0.9, "F2": -0.73, "F3": -0.85, "F4": -0.86}, "mean_basin_volumes_Å3": {"Rb": 26.0, "Cu": 8.8, "Al": 3.0, "F": 13.6}}, "structure": {"cell": {"a": 6.788, "b": 7.08, "c": 9.916}, "sites": [["Rb", "4c", 0.017, 0.25, 0.3759], ["Cu", "4c", 0.1983, 0.25, 0.7398], ["Al", "4a", 0, 0, 0], ["F", "4c", 0.0587, 0.25, 0.0235], ["F", "4c", 0.4409, 0.25, 0.8323], ["F", "8d", 0.1282, 0.0013, 0.8413], ["F", "8d", 0.2259, 0.5568, 0.0839]], "relaxed_in": "r²SCAN+U (U = 3 eV on Cu)", "starting_structure": "a calculated one from the Materials Project"}, "ground_state": {"method": "r²SCAN+U", "program": "our DFT code", "energy_above_hull_meV_per_atom": 0, "magnetic_order": "antiferromagnetic"}, "run_times": {"this_property": ["Our DFT code, r²SCAN+U single point with Bader charges (36 atoms, 90 k-points, spin-polarised): 2.2 min on 16 vCPUs (Intel Xeon)."]}}